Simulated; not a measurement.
{"formula": "Ba3SrU2O9", "space_group": "C2", "property": "magnetic ordering temperature, exchange couplings and magnons", "method": {"name": "r²SCAN+U (U = 1 eV on uranium) fit to collinear orders' energies, with a classical Monte Carlo", "program": "The DFT code and UppASD 6.0.2", "known_error": "Our tests had too few crystals with such spins to give its error."}, "notes": ["These values belong to the calculated collinear order, which may well not be the real one, and another order would have others.", "The couplings are from the energies of collinear orders, with the relaxed crystal held. 15 runs were made, in cells of up to 30 atoms. The k-meshes have 18 to 48 points.", "The Curie–Weiss temperature is much rougher than an ordering temperature, and can have the wrong sign where couplings compete.", "With the same couplings, quantum spins S would have mean-field and Curie–Weiss temperatures (S + 1)/S times as large as these classical ones.", "With a U the couplings and magnons may still be too strong. Classical spins order too low, which can hide that in the temperature.", "The remaining notes are on the crystal's structure and ground state.", "The ground state's moments on uranium are the spins alone, without the orbital moments that spin–orbit coupling brings. The real moments on uranium, and their order, may be quite different, or they may vanish.", "In our tests on UO₂, CeO₂ and CeF₃, the gap in r²SCAN+U was about 1 to 3 eV too narrow (against the measured gaps in Chen and Kaltsoyannis, J. Phys. Chem. C 126, 11426, 2022; Lukens et al., Chemical Science, 2023; and Itoh et al., Journal of Luminescence, 2009).", "With spin–orbit coupling a gap in r²SCAN+U is usually too narrow, so it needn't be nearer the real one than the gap without.", "r²SCAN+U can choose the wrong magnetic order, or give one to a crystal that really has none."], "caution": "The crystal's structure or ground state is in some doubt; see the notes after the results.", "values": {"neel_temperature_K": null}, "structure": {"cell": {"a": 10.698, "b": 6.29, "c": 7.72, "beta": 90.43}, "sites": [["Ba", "2a", 0, 0, 0], ["Ba", "4c", 0.1605, 0.4847, 0.66], ["Sr", "2b", 0, 0.9778, 0.5], ["U", "4c", 0.1705, 0.4892, 0.1616], ["O", "2a", 0, 0.568, 0], ["O", "4c", 0.0668, 0.2617, 0.3013], ["O", "4c", 0.131, 0.717, 0.3501], ["O", "4c", 0.1638, 0.9018, 0.7151], ["O", "4c", 0.2168, 0.2432, 0.9675]], "relaxed_in": "r²SCAN+U (U = 1 eV on uranium)", "starting_structure": "a guess, made by putting other elements into another crystal's structure, and relaxing or resizing it with learned potentials"}, "ground_state": {"method": "r²SCAN+U", "program": "dft", "energy_above_hull_meV_per_atom": 0, "magnetic_order": "antiferromagnetic"}, "notes_on_the_results": {"notes": ["Because of the f moments of U, none of the figures below is given as a value.", "They are fitted to E = −Σ J e·e over pairs of unit vectors, so a positive J favours parallel spins. There are 7 couplings, out to 6.4 Å, which take in those of longer bonds. Of the couplings, 4 are too small to tell from none, and taken as none. The fit misses the energies by 0.01 meV per spin, where those energies span 5.4 meV per spin. The spins are U 1.0 μB, by the orders' net moments. Spin–orbit coupling is left out, and the functional describes the f moments of U badly, so what follows may be far from the truth.", "The chief couplings in meV, each with the first atom's number of such neighbours and how their spins lie: U–U −1.76 (2 at 4.37 Å, opposed), −1.84 (1 at 4.40 Å, opposed), −0.04 (1 at 6.39 Å, opposed).", "All of one atom's couplings add up to: U +5.39 meV. In such a sum each counts as positive where it favours this order. In the model, parallel spins lie 5.4 meV per spin above this order, with the structure held.", "In the model this order is stable against every small turn, so no spiral, canting or other order lies lower.", "In a classical Monte Carlo (UppASD) it orders at 9.3 K, against 21 K in mean field. The Curie–Weiss temperature is −21 K for these classical spins.", "Magnons, by UppASD's linear spin-wave theory without anisotropy: their band is 11 meV wide, and long waves travel at 4.2 km/s in the fastest direction and 1.1 in the slowest.", "The remaining notes are on the crystal's structure and ground state.", "The crystal's relaxation began in space group P1 with 15 atoms in the primitive cell, and ended within 0.03 Å of the higher symmetry of space group C2.", "One compound that might be among its lowest competing phases, Ba₁₇U₁₁O₄₂ (from the Materials Project, space group P-1, with 70 atoms in its primitive cell), went uncalculated, so the energy above the hull may be too low."]}, "run_times": {"this_property": ["r²SCAN+U single point, 15 runs (spin-polarised): from 31 s (30 atoms, 18 k-points) to 2.0 min (30 atoms, 24 k-points) on 16 vCPUs, summing to 17 min.", "UppASD, classical Heisenberg Monte Carlo temperature scan with the model's ground state and spin waves (2 spins and 4 couplings per cell, supercells of some thousands of spins): 18 s on 16 vCPUs (Intel Xeon).", "Together these used 4.7 vCPU-hours."]}}